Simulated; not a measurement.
{"formula": "ZrPt", "space_group": "Cmcm", "property": "relaxed structure and ground state", "method": {"name": "BEEF-vdW", "program": "VASP 6.6.1", "in_general": "The crystal is relaxed with density functional theory in VASP, a plane-wave PAW code, using BEEF-vdW, a nonlocal van der Waals functional that was trained on molecules, solids and surfaces, with spin. DFT starts from a learned potential's guess (PET-MAD or PET-OMat) where that lies near the starting structure, and from the starting structure too where the guess goes far. A few collinear magnetic orders are tried wherever a moment survives, and the relaxation keeps the starting symmetry unless such an order lowers it. All this is at 0 K, for perfectly ordered crystals, without zero-point energy, spin–orbit coupling or a Hubbard U. VASP gives the energies, forces and stresses, and our own optimiser moves the atoms and the cell, with the stress corrected for the finite cutoff."}, "values": {"volume_Å3_per_atom": 19.54, "density_g_per_cm3": 12.16, "formation_energy_eV_per_atom": -1.054, "band_gap_eV": 0.0, "magnetic_order": "none"}, "structure": {"cell": {"a": 3.442, "b": 10.449, "c": 4.347}, "sites": [["Zr", "4c", 0, 0.1418, 0.25], ["Pt", "4c", 0, 0.4077, 0.25]], "relaxed_in": "BEEF-vdW", "starting_structure": "a calculated one from the Materials Project", "before_relaxation": {"space_group": "Cmcm", "cell": {"a": 3.433, "b": 10.407, "c": 4.282}, "sites": [["Zr", "4c", 0, 0.1413, 0.25], ["Pt", "4c", 0, 0.4077, 0.25]]}}, "notes_on_the_results": {"notes": ["Relaxed ZrPt: space group Cmcm, 4 atoms in the primitive cell, 19.54 Å³ per atom, 12.16 g/cm³", "Neighbours: Zr has 7 Pt (1 at 2.78, 4 at 2.82 and 2 at 2.99 Å) and 8 Zr (2 at 3.44, 4 at 3.58 and 2 at 3.67 Å). Pt has 7 Zr (1 at 2.78, 4 at 2.82 and 2 at 2.99 Å) and 2 Pt at 2.91 Å.", "Formation energy: −1.054 eV per atom, from hcp Zr (space group P6_3/mmc) and fcc Pt (space group Fm-3m, ferromagnetic in BEEF-vdW, unlike the real metal).", "Magnetism: no moments. No lower state came from starting with parallel spins.", "Band gap (BEEF-vdW): none, so it is a metal. The density of states at the Fermi level, averaged over about 0.1 eV, is 0.41 per eV per atom."]}, "run_times": {"this_calculation": ["VASP, BEEF-vdW single point, 3 runs (4 atoms, light settings): from 28 s (72 k-points, spin-polarised) to 68 s (270 k-points, spin-polarised) on 16 vCPUs, summing to 2.3 min.", "The learned potential PET-OMat, finite-difference Hessian to precondition DFT's relaxation, 2 runs (4 atoms): 9 to 12 s each on 4 vCPUs (AMD EPYC).", "VASP, BEEF-vdW relaxation, 2 runs (4 atoms): 69 s (240 k-points, 4 steps) and 7.2 min (1,440 k-points, 3 steps) on 16 vCPUs.", "VASP, BEEF-vdW single point with band energies (4 atoms, 576 k-points, bands at 244 k-points): 1.9 min on 16 vCPUs (AMD EPYC).", "Together these used 3.4 vCPU-hours."]}}